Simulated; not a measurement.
{"formula": "Mg3Pd2Al9", "space_group": "Immm", "property": "relaxed structure and formation energy", "method": {"name": "r²SCAN", "program": "dft", "known_error": "On alloys and other crystals with few anions or none in our tests, it missed measured formation enthalpies by 0.05 eV per atom and volumes by 1.5% on average. Its competing phases and elements may have used any of our builds. Put on one zero, their energies agreed within 0.13 meV per atom in nine of ten, but about one magnetic run in fifty ended in another state."}, "notes": ["A learned potential took the relaxation's first steps, and DFT finished it. No distortion of lower symmetry was looked for, except any that an order of spins or orbitals brings, so the crystal may be unstable against one.", "The hull is built from a list of measured and predicted phases of these elements, in the same method. Most of those were relaxed by a learned potential and then loosely by DFT, which in a few left the potential's cell as it was.", "In our tests the cohesive energies of 22 transition metals missed by 0.4 eV per atom on average, and a compound carries its elements' errors in proportion.", "The states at the Fermi level are averaged over about 0.1 eV.", "A label such as Mg1 counts that element's sites, in the structure's order.", "The formation energy is relative to hcp Mg, fcc Pd (ferromagnetic in r²SCAN, unlike the real metal; the moments lower that metal by about 10 meV per Pd atom) and fcc Al.", "Our list of phases has no other structure of this formula, so none was compared."], "structure": {"cell": {"a": 4.211, "b": 9.981, "c": 11.568}, "sites": [["Mg", "2a", 0, 0, 0], ["Mg", "4i", 0, 0, 0.2919], ["Pd", "4h", 0, 0.1628, 0.5], ["Al", "2d", 0.5, 0, 0.5], ["Al", "8l", 0, 0.2875, 0.1415], ["Al", "8l", 0, 0.3694, 0.364]], "relaxed_in": "r²SCAN", "before_relaxation": {"source": "a calculated one from the Alexandria database", "space_group": "Immm", "cell": {"a": 4.367, "b": 9.919, "c": 11.425}, "sites": [["Mg", "2a", 0, 0, 0], ["Mg", "4i", 0, 0, 0.2877], ["Pd", "4h", 0, 0.1573, 0.5], ["Al", "2d", 0.5, 0, 0.5], ["Al", "8l", 0, 0.2835, 0.1412], ["Al", "8l", 0, 0.3686, 0.3657]]}}, "values": {"formation_energy_eV_per_atom": -0.246, "energy_above_hull_meV_per_atom": 88, "cohesive_energy_eV_per_atom": 3.51, "band_gap_eV": 0.0, "states_at_fermi_level_per_eV_per_atom": 0.28, "unenhanced_sommerfeld_coefficient_mJ_per_K2_per_mol_of_atoms": 0.65, "density_g_per_cm3": 3.61, "volume_Å3_per_atom": 17.36, "magnetic_order": "none", "dimensions_of_bonding": 3, "is_polar": false, "nearest_neighbours_Å": {"Pd–Al": 2.59, "Al–Al": 2.61, "Mg–Pd": 2.9, "Mg–Al": 2.93}, "neighbours": {"Mg1": "12 Al (8 at 2.93 and 4 at 3.30 Å) and 2 Mg at 3.38 Å", "Mg2": "2 Pd at 2.90 Å, 12 Al at 3.06 to 3.36 Å and 1 Mg at 3.38 Å", "Pd": "8 Al (2 at 2.59, 2 at 2.66 and 4 at 2.71 Å) and 2 Mg at 2.90 Å", "Al1": "4 Pd at 2.66 Å, 4 Al at 2.68 Å and 4 Mg at 3.20 Å", "Al2": "7 Al (4 at 2.63 to 2.70 and 3 at 3.27 to 3.36 Å), 2 Pd at 2.71 Å and 4 Mg (2 at 3.09, 1 at 3.30 and 1 at 3.36 Å)", "Al3": "1 Pd at 2.59 Å, 5 Al (4 at 2.61 to 2.70 and 1 at 3.15 Å) and 4 Mg (2 at 2.93 and 2 at 3.06 Å)"}, "shortest_distances_of_other_pairs_Å": {"Pd–Pd": 3.25}, "lowest_mixture_of_other_formulas": [{"formula": "Mg2PdAl3", "space_group": "P6_3/mmc", "share_of_atoms": 0.582, "formation_energy_eV_per_atom": -0.408, "structure_is_from": "Alexandria"}, {"formula": "Al", "share_of_atoms": 0.23}, {"formula": "Mg4Pd9Al24", "space_group": "P-1", "share_of_atoms": 0.189, "formation_energy_eV_per_atom": -0.51, "structure_is_by_analogy": true}], "energy_above_that_mixture_meV_per_atom": 88}, "notes_on_the_results": {"notes": ["No moments survive from a start with parallel spins."]}, "run_times": {"relaxation_and_ground_state": ["The learned potential PET-MAD, first guess at the structure, which DFT may not use (14 atoms): 13 s on 4 vCPUs (Intel Xeon).", "r²SCAN single point, 3 runs (14 atoms): from 8 s (135 k-points, light settings) to 13 s (135 k-points, spin-polarised, light settings) on 4 vCPUs (Intel Xeon), summing to 33 s.", "r²SCAN single point (14 atoms, 375 k-points): 8 s on 16 vCPUs (AMD EPYC).", "r²SCAN relaxation, 2 runs (14 atoms): 12 s (375 k-points, 5 steps) and 13 s (160 k-points, 8 steps) on 16 vCPUs (AMD EPYC).", "r²SCAN single point with band energies (14 atoms, 192 k-points, bands at 166 k-points): 7 s on 16 vCPUs (AMD EPYC).", "Together these used 14 vCPU-minutes."]}}